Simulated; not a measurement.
{"formula": "PN4H8Cl", "space_group": "Pbcn", "property": "band gap", "method": {"name": "HSE06, without phonons or spin–orbit coupling, but for the values that name the coupling", "program": "dft", "known_error": "In our tests on crystals of molecules or rare-gas atoms, HSE06's gap was 2 to 4.6 eV narrower than our G₀W₀'s and 3.8 narrower than one measured band gap, though 0.3 above one edge of absorption."}, "caution": "The crystal's structure or ground state is in some doubt; see the notes after the results.", "values": {"band_gap_eV": 6.51, "gap_type": "direct", "valence_top_at": "Γ", "conduction_bottom_at": "Γ", "least_direct_gap_eV": 6.51, "band_gap_with_spin_orbit_eV": 6.5}, "structure": {"cell": {"a": 4.404, "b": 16.192, "c": 7.668}, "sites": [["P", "4c", 0, 0.128, 0.25], ["N", "8d", 0.1572, 0.1916, 0.1124], ["N", "8d", 0.1763, 0.0652, 0.3785], ["H", "8d", 0.2273, 0.2479, 0.1529], ["H", "8d", 0.2623, 0.1693, 0.0042], ["H", "8d", 0.2525, 0.0098, 0.3349], ["H", "8d", 0.2595, 0.084, 0.4955], ["Cl", "4c", 0, 0.3851, 0.25]], "relaxed_in": "r²SCAN+rVV10", "starting_structure": "a measured one from the Crystallography Open Database"}, "ground_state": {"method": "r²SCAN+rVV10", "program": "dft", "energy_above_hull_meV_per_atom": 17, "band_gap_eV": 5.42, "magnetic_order": "none"}, "notes_on_the_results": {"notes": ["The gap with spin–orbit coupling is HSE06's, less the 0.01 eV that the coupling takes from the gap in r²SCAN on this structure.", "The remaining notes are on the crystal's structure and ground state.", "Its volume ends 5% smaller and its cell's a ends 6% shorter than in the measured structure from which it began. The calculation leaves out thermal and zero-point expansion."]}, "run_times": {"this_property": ["HSE06 single point with band energies (56 atoms, 18 k-points, bands at 6 k-points): 31 s on 16 vCPUs (AMD EPYC).", "r²SCAN single point (56 atoms, 16 k-points): 11 s on 4 vCPUs (AMD EPYC).", "r²SCAN single point (56 atoms, 80 k-points): 13 s on 16 vCPUs (AMD EPYC).", "r²SCAN single point with band energies, 2 runs (56 atoms, 16 k-points): 6 s (bands at 4 k-points) and 11 s (bands at 30 k-points) on 16 vCPUs (AMD EPYC).", "r²SCAN+SOC single point with band energies (56 atoms, 16 k-points, with a search for the band edges over many further k-points): 22 s on 16 vCPUs (AMD EPYC).", "Together these used 23 vCPU-minutes.", "Of these, the runs added for a study of the band edges with spin–orbit coupling (methods run: r²SCAN, r²SCAN+SOC) used 15 vCPU-minutes.", "A calculation may also rest on runs that weren't added for it."]}}